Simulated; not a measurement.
{"formula": "KEr(SeO4)2", "space_group": "P-3", "property": "band gap", "method": {"name": "HSE06, without phonons or spin–orbit coupling", "program": "our DFT code"}, "notes": ["HSE06's band edges were sought on its k-mesh, at points where the ground state's bands lie at or near their edges, and where its own levels pointed to a narrower gap. So a place that symmetry doesn't fix is usually taken from those bands, and is only rough.", "Real 4f levels can lie within the gap, and absorb light below it.", "Coordinates of k are in the reciprocal axes of the conventional cell.", "The remaining notes are on the crystal's structure and ground state.", "Er is calculated as trivalent, with its 4f electrons held in the core, so their moment and levels are left out. Its PAW file is pslibrary's, regenerated with an added f projector that was set by agreement with VASP."], "structure": {"cell": {"a": 5.403, "c": 7.873}, "sites": [["K", "1a", 0, 0, 0], ["Er", "1b", 0, 0, 0.5], ["Se", "2d", "1/3", "2/3", 0.2506], ["O", "2d", "1/3", "2/3", 0.046], ["O", "6g", 0.0865, 0.3536, 0.325]], "relaxed_in": "r²SCAN", "starting_structure": "a calculated one from the Alexandria database"}, "values": {"band_gap_eV": 6.05, "gap_type": "indirect", "valence_top_at": "near k = (0.33, 0.31, 0.12)", "conduction_bottom_at": "Γ", "least_direct_gap_eV": 6.09, "least_direct_gap_at": "Γ"}, "ground_state": {"method": "r²SCAN", "program": "our DFT code", "energy_above_hull_meV_per_atom": 0, "band_gap_eV": 4.77, "magnetic_order_without_4f_moments": "none"}, "notes_on_the_results": {"on_the_method": {"known_error": "In our tests on 19 crystals other than halides to which it gave over 6 eV, HSE06 missed the measured gap, mostly an edge of absorption, by 0.65 eV on average, and was usually too narrow."}}, "run_times": {"this_property": ["Our DFT code, HSE06 single point with band energies (12 atoms, 24 k-points, bands at 2 k-points): 43 s on 16 vCPUs (Intel Xeon)."]}}